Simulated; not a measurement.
{"material": "GaN with Cr on 4.17% of the cation sites, stress-free", "wanted": "its permittivity, stiffness and piezoelectric constants", "series": ["GaN with 2 X on cation sites, in a cell of 48 formula units, stress-free: the element X changes", "GaN with n Cr on cation sites, in a cell of 48 formula units, stress-free: the number n changes"], "method": "Plane-wave PAW DFT in our DFT code, at 0 K, in a neutral periodic cell of 48 formula units, Ga46Cr2N48, with a smooth cutoff centred at 570 eV (510 in HSE06). Structures were searched with the learned potential PET-MAD, and relaxed on the forces of r²SCAN+rVV10. The cations are in one fixed quasi-random arrangement. The cell's a and c are relaxed, and it keeps its hexagonal shape. The moments of Cr start high and parallel, and there is no Hubbard U. Values in r²SCAN, PBEsol, LDA and HSE06 are each relaxed again in that functional, on its own lattice. Gaps are between the last filled and the first empty level on four k-points that include Γ, after a search for lower electronic states. Optical permittivities and Born charges are by perturbation theory, on k-points that our DFT code refines. The ions' harmonic response, the stiffness and the Berry phases are by finite differences on a shifted 2×2×2 k-mesh, and in HSE06 on those four points.", "definitions": "Permittivities are relative and at fixed strain, stiffnesses are at fixed field, and piezoelectric constants are the proper ones. All are those of one domain, with no part from moving walls, hopping defects or a change of phase. Axis 3 is c, from a cation to the anion that it bonds along c, and the tensors are averaged about it. d33f = e33/C33 and e31f = e31 − e33·C13/C33 are a clamped film's, kt² = e33²/(e33² + ε₀·ε33·C33), and the sound speed is the longitudinal one at open circuit. The effective polar frequency is that at which one vibration with all the Born charges' strength would give the ions' part of the permittivity. The shifts are means along axis 3, for a field or a strain along it, and linearity is tested only there. Coordinations are Hoppe's effective ones.", "known_errors": ["Mean errors of r²SCAN+rVV10 against measurements at room temperature, with marks that were set beforehand: undoped wurtzites' stiffness, 5% on 15 values (mark 10%); undoped wurtzites' piezoelectric constants, 17% on 6 values (mark 20%); undoped wurtzites' static permittivity, 8% on 5 values (mark 15%); d33 in wurtzite alloys other than AlScN, 57% on 4 values (mark 30%), which misses; their gain in d33, 37% on 6 changes with doping (mark 50%); wurtzites' optical permittivity, 12% on 11 values (mark 10%) and 37% on 5 changes with doping (mark 50%), which misses.", "For GaN alone, the sizes were off by these amounts: static permittivity +0 to +1% (2 values); stiffness −2 to +5% (5 values); optical permittivity +1% (1 value).", "Most alloys' measured values are films' or resonators', and laboratories differ by up to about half, so that error may not all be the method's. Strained films, GaN's piezoelectric constants and hosts other than AlN, GaN and ZnO weren't checked against measurements.", "Against denser k-meshes, in three alloys, the semilocal permittivities, stiffnesses and e33 moved by 0.2% at most, and the shears' e by under 2%.", "In 8 polar cells VASP, along our DFT code's patterns of shifts, differed on average by 12.6% in the ions' part of ε33, 1.2% in e33 and 0.3% in C33.", "In 12 nitride alloys, the standard deviation between two or three quasi-random arrangements was 0 to 8% in e33, 1 to 12% in d33f and 0 to 5% in ε33."], "doubts": ["Some of these results are doubtful; see the notes after them."], "phases": {"wurtzite": {"static_permittivity_33": {"r²SCAN+rVV10": 10.8, "r²SCAN": 10.88, "HSE06": 10.48}, "static_permittivity_11": {"r²SCAN+rVV10": 10.03, "r²SCAN": 10.1, "HSE06": 9.72}, "optical_permittivity_33": {"r²SCAN+rVV10": 5.75, "r²SCAN": 5.74, "HSE06": 5.35}, "optical_permittivity_11": {"r²SCAN+rVV10": 5.74, "r²SCAN": 5.72, "HSE06": 5.23}, "e33_C_per_m2": {"r²SCAN+rVV10": 0.87, "r²SCAN": 0.8, "HSE06": 0.85}, "e31_C_per_m2": {"r²SCAN+rVV10": -0.43, "r²SCAN": -0.4, "HSE06": -0.41}, "e15_C_per_m2": {"r²SCAN+rVV10": -0.25, "r²SCAN": -0.21, "HSE06": -0.19}, "d33_pm_per_V": {"r²SCAN+rVV10": 3.1, "r²SCAN": 2.8, "HSE06": 3.0}, "d31_pm_per_V": {"r²SCAN+rVV10": -1.5, "r²SCAN": -1.4, "HSE06": -1.4}, "d15_pm_per_V": {"r²SCAN+rVV10": -2.7, "r²SCAN": -2.4, "HSE06": -2.1}, "d33f_pm_per_V": {"r²SCAN+rVV10": 2.25, "r²SCAN": 2.1, "HSE06": 2.2}, "e31f_C_per_m2": {"r²SCAN+rVV10": -0.66, "r²SCAN": -0.61, "HSE06": -0.63}, "thickness_coupling_kt2_percent": {"r²SCAN+rVV10": 2.0, "r²SCAN": 1.7, "HSE06": 2.0}, "C33_GPa": {"r²SCAN+rVV10": 386, "r²SCAN": 382, "HSE06": 385}, "C11_GPa": {"r²SCAN+rVV10": 336, "r²SCAN": 331, "HSE06": 319}, "C12_GPa": {"r²SCAN+rVV10": 160, "r²SCAN": 156, "HSE06": 177}, "C13_GPa": {"r²SCAN+rVV10": 103, "r²SCAN": 99, "HSE06": 101}, "C44_GPa": {"r²SCAN+rVV10": 91, "r²SCAN": 91, "HSE06": 92}, "sound_speed_along_c_km_per_s": {"r²SCAN+rVV10": 8.05, "r²SCAN": 8.02, "HSE06": 8.06}, "gap_eV": {"r²SCAN+rVV10": 0.59, "r²SCAN": 0.6, "PBEsol": 0.0, "LDA": 0.01, "HSE06": 1.96}, "lattice_constants_A": {"r²SCAN+rVV10": [3.184, 5.165], "r²SCAN": [3.19, 5.176], "PBEsol": [3.187, 5.179], "LDA": [3.156, 5.137], "HSE06": [3.191, 5.168]}, "no_value": {"PBEsol": "Its gap is under 0.3 eV, so no response was calculated.", "LDA": "Its gap is under 0.3 eV, so no response was calculated."}, "what_explains_them_in_r²SCAN+rVV10": {"c_over_a": 1.622, "mean_u": 0.3777, "least_and_most_buckling_of_a_column_A": [0.62, 0.64], "volume_per_cation_site_A3": 22.66, "density_g_per_cm3": 6.08, "by_element": {"Ga": {"coordination": 4.0, "bond_A": 1.945, "bader_charge_e": 1.67, "born_charge_11_33_e": [2.65, 2.78], "shift_against_N_pm_per_MV_per_cm": 0.23, "shift_against_N_pm_per_percent_of_strain": 0.85}, "Cr": {"coordination": 4.0, "bond_A": 1.966, "bader_charge_e": 1.6, "born_charge_11_33_e": [2.63, 2.4], "shift_against_N_pm_per_MV_per_cm": 0.22, "shift_against_N_pm_per_percent_of_strain": 1.87}, "N": {"coordination": 4.0, "bond_A": 1.945, "bader_charge_e": -1.66, "born_charge_11_33_e": [-2.65, -2.76]}}, "largest_shear_stress_that_the_held_shape_leaves_GPa": 0.3, "moment_muB": 6.0, "effective_polar_frequency_11_33_per_cm": [552, 531], "ions'_part_of_the_permittivity_33": {"linear": 5.05, "between fields of ±1 MV/cm": 5.05}, "with_the_ions_clamped": {"e33_C_per_m2": -0.86, "C33_GPa": 457}, "ions'_part_of_e33_C_per_m2": {"linear": 1.73, "between strains of ±0.5%": 1.73}}}}, "changes": {"from": "GaN, stress-free", "the wurtzite phase's static permittivity along c": {"r²SCAN+rVV10": 0.26, "r²SCAN": 0.25, "HSE06": 0.2, "methods_agree_on_the_sign": "yes"}, "the wurtzite phase's e33, in C/m²": {"r²SCAN+rVV10": 0.08, "r²SCAN": 0.07, "HSE06": 0.08, "methods_agree_on_the_sign": "yes"}, "the wurtzite phase's d33 with its plane clamped, in pm/V": {"r²SCAN+rVV10": 0.29, "r²SCAN": 0.28, "HSE06": 0.28, "methods_agree_on_the_sign": "yes"}, "the wurtzite phase's thickness coupling kt², in %": {"r²SCAN+rVV10": 0.4, "r²SCAN": 0.3, "HSE06": 0.4, "methods_agree_on_the_sign": "yes"}, "the wurtzite phase's C33, in GPa": {"r²SCAN+rVV10": -18, "r²SCAN": -17, "HSE06": -16, "methods_agree_on_the_sign": "yes"}}, "r²SCAN+rVV10_structure_of_the_wurtzite_phase": {"cell_A": [[9.551, 0.0, 0.0], [0.0, 11.028, 0.0], [0.0, 0.0, 10.329]], "fractional_positions": {"Ga": "0.9998 0.9997 0.0000; 0.1674 0.2501 0.0002; 0.0018 0.1653 0.2505; 0.1682 0.4171 0.2503; 0.9983 0.9986 0.5007; 0.1682 0.2508 0.5008; 0.0008 0.1664 0.7504; 0.1675 0.4168 0.7506; 0.0007 0.4997 0.0003; 0.1661 0.7497 0.9997; 0.9984 0.6653 0.2506; 0.1644 0.9148 0.2502; 0.0002 0.4988 0.5007; 0.1642 0.7468 0.5010; 0.9990 0.6663 0.7501; 0.1665 0.9162 0.7492; 0.3325 0.0006 0.0009; 0.5008 0.2501 0.9998; 0.3342 0.1692 0.2507; 0.5020 0.4163 0.2508; 0.5036 0.2524 0.5012; 0.3344 0.1669 0.7491; 0.5010 0.4173 0.7504; 0.3343 0.5002 0.0005; 0.4979 0.7519 0.0000; 0.3316 0.6675 0.2507; 0.4980 0.9199 0.2508; 0.3346 0.4999 0.5002; 0.4985 0.7508 0.4991; 0.3332 0.6666 0.7500; 0.4988 0.9175 0.7481; 0.6661 0.0002 0.9999; 0.8345 0.2495 0.0005; 0.6680 0.1670 0.2501; 0.8368 0.4140 0.2510; 0.6655 0.0010 0.5005; 0.8352 0.2491 0.5005; 0.6675 0.1668 0.7506; 0.8340 0.4164 0.7499; 0.6683 0.4987 0.0005; 0.8332 0.7500 0.0003; 0.8315 0.9163 0.2503; 0.6686 0.5011 0.4992; 0.8318 0.7496 0.4986; 0.6660 0.6669 0.7508; 0.8326 0.9164 0.7500", "Cr": "0.3283 0.0016 0.4948; 0.6623 0.6657 0.2446", "N": "0.9991 0.9989 0.1887; 0.1673 0.2506 0.1890; 0.0023 0.1656 0.4393; 0.1676 0.4169 0.4390; 0.9993 0.9996 0.6892; 0.1672 0.2503 0.6893; 0.0010 0.1663 0.9389; 0.1677 0.4168 0.9392; 0.0015 0.4991 0.1887; 0.1648 0.7488 0.1881; 0.9976 0.6642 0.4390; 0.1609 0.9103 0.4388; 0.0006 0.4996 0.6892; 0.1658 0.7491 0.6895; 0.9992 0.6664 0.9388; 0.1667 0.9166 0.9385; 0.3302 0.0024 0.1907; 0.5013 0.2503 0.1884; 0.3384 0.1722 0.4397; 0.5022 0.4185 0.4390; 0.3320 0.0007 0.6851; 0.5015 0.2508 0.6896; 0.3340 0.1668 0.9384; 0.5009 0.4169 0.9391; 0.3355 0.5005 0.1892; 0.4940 0.7564 0.1888; 0.3321 0.6663 0.4391; 0.4987 0.9185 0.4399; 0.3341 0.5000 0.6890; 0.4997 0.7502 0.6884; 0.3330 0.6667 0.9387; 0.4989 0.9179 0.9376; 0.6656 0.0005 0.1886; 0.8358 0.2478 0.1889; 0.6683 0.1672 0.4388; 0.8345 0.4153 0.4394; 0.6664 0.0003 0.6890; 0.8343 0.2497 0.6891; 0.6675 0.1668 0.9390; 0.8345 0.4161 0.9385; 0.6722 0.4951 0.1895; 0.8326 0.7492 0.1894; 0.6650 0.6672 0.4349; 0.8314 0.9167 0.4388; 0.6677 0.5006 0.6886; 0.8324 0.7498 0.6883; 0.6655 0.6667 0.9408; 0.8328 0.9165 0.9389"}}, "notes_on_the_results": {"doubts": ["In r²SCAN+rVV10 and r²SCAN the wurtzite phase's gap is under 0.6 eV, where a functional's error in the gap can weigh heavily on the responses.", "The wurtzite phase's softest strain has a modulus of 90 GPa in r²SCAN+rVV10, 89 GPa in r²SCAN and 50 GPa in HSE06, so the constants d that involve it are uncertain."]}, "run_times": ["one phase's search with PET-MAD, and its r²SCAN+rVV10 relaxations in our DFT code, 2 runs (96 atoms): 1,304 to 5,717 s each on 8 vCPUs (AMD EPYC, Intel Xeon).", "r²SCAN+rVV10 relaxations and responses to fields and strains, for 1 phase, in our DFT code (96 atoms): 25,295 s on 16 vCPUs (Intel Xeon).", "the phases relaxed again in r²SCAN, in our DFT code, with steps from PET-MAD (96 atoms): 321 s on 8 vCPUs (Intel Xeon).", "r²SCAN relaxations and responses to fields and strains, for 1 phase, in our DFT code (96 atoms): 18,291 s on 16 vCPUs (Intel Xeon).", "the phases relaxed again in PBEsol, in our DFT code, with steps from PET-MAD (96 atoms): 268 s on 8 vCPUs (Intel Xeon).", "PBEsol relaxations and responses to fields and strains, for 1 phase, in our DFT code (96 atoms): 648 s on 16 vCPUs (Intel Xeon).", "the phases relaxed again in LDA, in our DFT code, with steps from PET-MAD (96 atoms): 333 s on 8 vCPUs (Intel Xeon).", "LDA relaxations and responses to fields and strains, for 1 phase, in our DFT code (96 atoms): 166 s on 16 vCPUs (AMD EPYC 9R45).", "HSE06 relaxations and responses to fields and strains, for 1 phase, in our DFT code (96 atoms): 1,235 s on one H100."]}